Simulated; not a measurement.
{"formula": "FeRh2Ir", "space_group": "I-4m2", "property": "altermagnetism and spin splitting", "method": {"name": "r²SCAN", "program": "dft", "known_error": "Its classing of a given order agreed with a second analysis for all 137 antiferromagnets in our tests, so it is as sure as the calculated order and structure."}, "notes": ["These values belong to the calculated collinear order, which may well not be the real one, and another order would have others.", "The values leave out spin–orbit coupling.", "The remaining notes are on the crystal's structure and ground state.", "r²SCAN puts the magnetic metals Cr, Fe and Co too low in energy beside many of their compounds, so one that has been made can seem unstable, most of all where that element is among its competing phases.", "r²SCAN can give a metal moments that are too large, or that the real one lacks, and can choose the wrong order."], "caution": "The crystal's structure or ground state is in some doubt; see the notes after the results.", "values": {"is_altermagnet": false, "largest_spin_moment_within_a_sphere_μB": 3.26}, "structure": {"cell": {"a": 3.799, "c": 7.507}, "sites": [["Fe", "2a", 0, 0, 0], ["Rh", "2b", 0, 0, 0.5], ["Rh", "2c", 0, 0.5, 0.25], ["Ir", "2d", 0, 0.5, 0.75]], "relaxed_in": "r²SCAN", "starting_structure": "a calculated one from the Alexandria database"}, "ground_state": {"method": "r²SCAN", "program": "dft", "energy_above_hull_meV_per_atom": 35, "magnetic_order": "antiferromagnetic"}, "notes_on_the_results": {"notes": ["In the calculated order, spins are opposed in 1/4 of the Fe–Fe pairs at 3.80 Å and in 1/4 at 4.62 Å. The real crystal's pattern can be another.", "It isn't an altermagnet, since a translation takes one spin's atoms to the other's, which makes the two spins' bands the same at every k-point. None of the orders that were searched is one.", "The remaining notes are on the crystal's structure and ground state.", "A non-collinear magnetic order, of which none was calculated, is likely to be lower."]}}